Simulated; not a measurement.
{"formula": "ZrNi5P", "space_group": "P4/mmm", "property": "orbital make-up of the electronic states", "method": {"name": "r²SCAN, with Löwdin's projections of the states", "program": "our DFT code", "known_error": "In our tests on 61 crystals, our DFT code and VASP agreed within 0.05 eV on a centre and 1 point on a share nine times in ten, but another choice of orbitals often changes a share by 10 to 60% of itself, and typically moves a centre by 0.1 eV, or by 0.3 for an early metal's d and 0.7 for a metal's p."}, "notes": ["Our DFT code projects the states on free atoms' orbitals, made orthogonal by Löwdin's method, and our own script averages over energy, so counts and shares are approximate.", "A shell's centre is the mean energy of the middle 80% of its filled states, over all its element's atoms, and its marks are the means around their 10% and 90% points. Its count includes its share of the bonds, so a formally empty shell has one too.", "Energies are from the Fermi level, and states are counted down to −12 eV, or −17 for Zr 4d and P 3p. A shell may have gaps between its marks, so its centre is a mean and needn't be a level. Weight in a distant band can pull a mark far out, and the centre too.", "Densities of states are of both spins, and are converged to about 5%, except beside narrow peaks and in dips. Those at the Fermi level are averaged over about 0.1 eV, so beside a steep edge they take in its tail.", "The rest of the states lies in shells that aren't named, such as most elements' outer s, or in no orbital, as between the atoms. Most metals' empty p shells aren't projected on, so their neighbours' counts and shares take in part of that weight."], "values": {"filled_shells": {"Zr 4d": {"electrons_per_atom": 3.2, "centre_eV": -3.36, "lower_mark_eV": -5.0, "upper_mark_eV": -1.5}, "Ni 3d": {"electrons_per_atom": 8.8, "centre_eV": -2.47, "lower_mark_eV": -4.1, "upper_mark_eV": -1.3}, "P 3p": {"electrons_per_atom": 3.9, "centre_eV": -5.81, "lower_mark_eV": -7.3, "upper_mark_eV": -2.1}}, "states_at_the_fermi_level_per_eV_per_atom": 0.5, "mean_states_per_eV_per_atom_in_ranges_from_the_fermi_level": {"−1.5 to 0 eV": 0.7, "−0.3 to 0 eV": 0.5, "0 to 0.3 eV": 0.37, "0 to 1.5 eV": 0.63}, "shares_at_the_fermi_level_percent": {"Ni 3d": 63, "P 3p": 11, "Zr 4d": 9, "the rest": 17}, "states_at_the_fermi_level_per_eV_per_atom_of_its_element": {"Zr 4d": 0.32, "Ni 3d": 0.44, "P 3p": 0.38}}, "structure": {"cell": {"a": 3.677, "c": 6.411}, "sites": [["Zr", "1a", 0, 0, 0], ["Ni", "1c", 0.5, 0.5, 0], ["Ni", "4i", 0, 0.5, 0.2987], ["P", "1d", 0.5, 0.5, 0.5]], "relaxed_in": "r²SCAN", "starting_structure": "a calculated one from the Alexandria database"}, "ground_state": {"method": "r²SCAN", "program": "our DFT code", "energy_above_hull_meV_per_atom": 98, "magnetic_order": "none"}, "notes_on_the_results": {"notes": ["Within 1.5 eV of the Fermi level the density of states, per eV and atom and averaged over about 0.1 eV, is highest (2.33) at the lower end of that range. Within 1.5 eV of the Fermi level it is lowest (0.17) at −0.50 eV."]}, "run_times": {"this_property": ["Our DFT code, r²SCAN single point with density of states (7 atoms, 600 k-points, 3,240-point k-mesh for the density of states): 52 s on 4 vCPUs (Intel Xeon)."]}}